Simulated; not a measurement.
{"formula": "LaAg(SeO4)2", "space_group": "P-1", "property": "refractive index and optical absorption", "method": {"name": "r²SCAN by independent particles, moved to HSE06's gap, without excitons, local fields, phonons or spin–orbit coupling", "program": "dft", "known_error": "In our tests on 54 crystals with direct gaps over 1.2 eV, it missed the refractive index measured below the gap by 3% on average, while Abbe numbers were about a quarter too high, and absorption near the edge was often only half the measured."}, "notes": ["r²SCAN misplaces the f levels of La, so the transitions from or to them are unreliable.", "The remaining notes are on the crystal's structure and ground state.", "r²SCAN puts Cu's and Ag's filled d levels too high, so such a compound's gap is typically 0.8 to 1.5 eV too narrow, and can close."], "caution": "Some of these results are doubtful; see the notes after them.", "structure": {"cell": {"a": 6.705, "b": 7.208, "c": 7.426, "alpha": 81.69, "beta": 82.12, "gamma": 89.16}, "sites": [["Ag", "2i", 0.0679, 0.1867, 0.2106], ["La", "2i", 0.3552, 0.6953, 0.304], ["Se", "2i", 0.1344, 0.3143, 0.715], ["Se", "2i", 0.4303, 0.7863, 0.7906], ["O", "2i", 0.0012, 0.8509, 0.345], ["O", "2i", 0.0325, 0.5183, 0.2562], ["O", "2i", 0.255, 0.241, 0.8897], ["O", "2i", 0.2833, 0.8052, 0.9831], ["O", "2i", 0.2867, 0.7879, 0.6271], ["O", "2i", 0.3209, 0.3883, 0.5492], ["O", "2i", 0.4061, 0.0394, 0.264], ["O", "2i", 0.4412, 0.4077, 0.1812]], "relaxed_in": "r²SCAN", "starting_structure": "a guess, made by putting other elements into another crystal's structure, and relaxing or resizing it with learned potentials"}, "values": {"refractive_index_at_long_wavelengths": 1.8, "electronic_permittivity": 3.25, "refractive_index_at_589_nm": 1.83, "refractive_index_at_589_nm_by_polarisation": {"nearly perpendicular to the ab plane": 1.8, "at 17° from b": 1.83, "at 20° from a": 1.86}, "birefringence_at_long_wavelengths": 0.05, "birefringence_at_589_nm": 0.052, "abbe_number": 46, "onset_of_direct_absorption_at_1_per_μm_eV": 4.93, "onset_above_band_gap_eV": 0.65, "onset_of_direct_absorption_at_10_per_μm_eV": 6.2, "direct_absorption_at_589_nm_per_μm": 0, "efficiency_of_an_ideal_solar_cell_0.5_μm_thick_by_direct_absorption_percent": 0.0}, "ground_state": {"method": "r²SCAN", "program": "dft", "energy_above_hull_meV_per_atom": 0, "magnetic_order": "none"}, "notes_on_the_results": {"notes": ["Every transition is moved up by 1.45 eV, which makes the least direct gap 4.54 eV, as in HSE06. The band gap in HSE06 is 4.28 eV, and without phonons nothing is absorbed between the two.", "The transition across r²SCAN's least direct gap, at Γ, is forbidden or nearly so: its Kane energy 2|p|²/m is under 0.01 eV. The first transition at that point whose mean Kane energy is 1 eV or more lies 1.77 eV higher.", "Direct absorption that is under 1 per μm, but can still matter in a thick piece, begins at the least direct gap of 4.54 eV.", "Some polarisation reaches 1 per μm at 4.75 eV, and at 5.35 eV all of them do, a spread of 0.60 eV.", "Up to 12 eV, the mean ε₂, smoothed, has a peak of 3.8 at 9.3 eV.", "Spin–orbit coupling, which is left out, narrows the band gap by 0.08 eV, and may move the onsets by as much.", "The onsets share the error of HSE06's gap. In our tests on crystals other than halides to which it gave 4 to 6 eV, HSE06 missed 14 measured band gaps by 0.4 eV on average, nearly always too narrow, and 28 edges of absorption by as much, either way."]}, "run_times": {"this_property": ["HSE06 single point (24 atoms, 36 k-points): 4.7 min on 16 vCPUs (AMD EPYC).", "r²SCAN single point with independent-particle optics, 2 runs (24 atoms, 54 k-points): 20 s (1 k-point for the optics, 63 empty bands) and 11 min (99 empty bands) on 16 vCPUs (Intel Xeon).", "Together these used 4.3 vCPU-hours."]}}